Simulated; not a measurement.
{"fragment": "SiHCl3", "formula": "SiHCl3", "covered_by": "Cl*, 12 in the cell, or 8.9 a nm²", "face": "Mo₃Si(110)", "about": "Part of a network of reactions for the thermal atomic layer deposition of Mo3Si on itself. The slab was cut from the crystal at rev-vdW-DF2's lattice (a = 4.891 Å), and is 6.7 Å thick, with its lowest 44% of atoms held and Si outermost. In rev-vdW-DF2 it had the lowest surface energy of 15 endings of 5 low-index faces that aren't polar, each in its smallest cell, at chemical potentials midway between those of the film's equilibria with its two neighbouring solids. In rev-vdW-DF2's tests of this slab with Cl, CO and an adatom, a finer k-mesh than the energies' moved an energy of adsorption by up to 0.008 eV (0.5%), a wider cell (where the site was the same) by 0.005 eV (0.3%), and more held layers by 0.05 eV (3.1%), where the percentages are of those energies' mean size.", "method": "Plane-wave PAW DFT in our DFT code. rev-vdW-DF2 made the structures and vibrations, from starts that learned potentials proposed, and r²SCAN+rVV10, optB88-vdW and RPBE are single points on those structures. optB88-vdW is close kin to rev-vdW-DF2, so their agreement shows little. RPBE has no dispersion, so it binds large fragments too weakly, to the slab and to each other. A star marks what is adsorbed. Energies are electronic, with no zero-point energy unless they say so. PET-MAD ran with D3 dispersion. The slab is Mo48Si24, with its lowest 32 atoms held, in a cell of 1.35 nm² by 27.5 Å, with a dipole correction. Its k-mesh is 2×2 shifted for structures and 3×3 shifted for energies, which are extrapolated from a Gaussian smearing of 0.2 eV. Each energy had a search for lower electronic states. rev-vdW-DF2's also tested for a magnet, and the other methods have spin only where it found one. In a bond or a structure the slab's atoms are marked (s) and the layer's (l), and z is from the slab's highest atom under the layer alone. Atoms count as bonded within 1.22 times the sum of their covalent radii plus 0.1 Å, and hollows of different stacking aren't told apart. Wavenumbers are with the slab held still, so by the reduced mass the stretch of a bond to one of its atoms is too low, by up to about half where that atom is much the lighter. The layer is held still too, so the stretch of a heavy atom's bond to one of its light atoms can be several times too low. The layer's copies are spectators, and whatever the equation names is added to them. Every structure has that same count, which stay whole on the slab but are arranged anew, and its energy is taken against the layer alone, as its own search arranged it, which needn't be the lowest way. What is added can squeeze the spectators into the rest of a small cell, which can cost more than on a wide face at this coverage. Only a metal atom that is added, bare or in a complex, may bond to spectators, and not if one of its ligands is their like. Any other bond to one counts as another species, and so as another step. Whether such a layer would form, or last at a process's temperature, isn't tested here.", "the_layer_alone_in_rev-vdW-DF2": {"copies_by_their_bonds": {"Cl to 1 Mo": 4, "Cl to 1 Si": 4, "Cl to 1 Mo and 1 Si": 4}}, "known_errors": ["Against 9 binding energies of H, O and small molecules on Ru, Rh and Ir, derived from measurements, the mean absolute error was 0.33 eV (29% of the mean size) in rev-vdW-DF2, 0.49 (43%) in r²SCAN+rVV10, 0.33 (29%) in optB88-vdW and 0.29 (25%) in RPBE. In rev-vdW-DF2, all of them were too strong. RPBE's error is mostly that of NH₃ and two alkanes, which it binds too weakly or not at all. In rev-vdW-DF2, 7 differences between them of over 0.2 eV (0.61 on average) were 25% off, and 100% had the right sign. So rev-vdW-DF2 missed our pass mark (0.2 eV and 25%, with differences under 50% off and 85% right in sign). Trends between faces are barely tested. No measured case had a halogen, a precursor or a large ligand, or was on Mo or a compound.", "That check is of clean faces. Among spectators only two values were checked, water's binding among O on Ru and CO's barrier to burning among O on Rh (with 0.44 of a layer, against the measured 0.5), and the mean absolute error was 0.18 eV (20% of the mean size) in rev-vdW-DF2, 0.33 (37%) in r²SCAN+rVV10, 0.18 (21%) in optB88-vdW and 0.27 (30%) in RPBE. These are too few for a pass.", "A lower arrangement may exist. A fragment that is no step's reactant has seldom had such a start.", "Of 161 random states and tops on covered faces, a search twice as long from another seed found one lower by over 0.1 eV for 29 (18%), by 1.12 eV at most, and only a higher one for 25. It found one for 1 of the 2 that had none.", "In 14 random cases with no spin in the narrower cells, VASP's r²SCAN+rVV10 gave the saddles' heights over their two ends within 0.008 eV of this program's on average (1.0% of their mean size), and 0.04 eV at worst."], "search": "The learned potential PET-MAD relaxed 56 starts, and then 32 changes to the lowest. The starts brought the free molecule down onto the layer or into a hole in it, or took its poses from the clean face, so a lower form may lie behind a barrier. Another learned potential relaxed the lowest again. DFT relaxed 3 of the proposed structures.", "reaction": "SiHCl3(g) → SiHCl3*", "its_energy_eV": {"covered": {"rev-vdW-DF2": -0.3, "r²SCAN+rVV10": -0.41, "optB88-vdW": -0.38, "RPBE": 0.11, "range": "0.52 eV, 173% of their mean size (0.11 eV without RPBE)", "signs": "differ, but only by RPBE's"}, "clean": {"rev-vdW-DF2": -0.49, "r²SCAN+rVV10": -0.52, "optB88-vdW": -0.56, "RPBE": 0.21}}, "rise_from_the_clean_face_eV": {"rev-vdW-DF2": 0.19, "r²SCAN+rVV10": 0.11, "optB88-vdW": 0.18, "RPBE": -0.09, "range": "0.28 eV, 196% of their mean size (0.08 eV without RPBE)", "signs": "differ, but only by RPBE's"}, "in_rev-vdW-DF2": {"bonded": "it lies clear of the slab", "bonded_on_the_clean_face": "H to 1 Mo", "bonds_to_the_slab_Å": "none, and the nearest contact is 4.62 Å", "own_bonds_Å": {"Cl1–Si2": 2.04, "Si2–H3": 1.48, "Si2–Cl4": 2.05, "Si2–Cl5": 2.04}, "bader_charge_e": 0.01, "bader_charges_e": {"Cl1": -0.73, "Si2": 2.8, "H3": -0.61, "Cl4": -0.73, "Cl5": -0.73}, "work_function_eV": {"the_layer_alone": 5.84, "with_it": 5.91}, "wavenumbers_cm-1": "12 13 19 24 38 41 165 166 238 467 563 573 767 775 2233", "to_the_nearest_spectators_Å": ["H3–Cl(l) 3.06", "Cl4–Cl(l) 3.74", "Cl4–Cl(l) 3.75"], "structure_Å": "Cl1 0.00 0.00 7.06; Si2 -0.39 0.47 5.11; H3 -0.31 -0.75 4.28; Cl4 0.98 1.83 4.45; Cl5 -2.27 1.27 4.97; Cl(l) -1.29 -2.00 1.67; Cl(l) 1.56 -0.36 1.49; Cl(l) 2.71 3.65 1.67"}, "notes": ["SiHCl3* is bound differently on the clean face (H to 1 Mo), so the two faces' values are of unlike states."], "run_times": ["a search for a fragment's layers with the learned potential PET-MAD (92 atoms): 3,029 s on 16 vCPUs (AMD EPYC).", "anneals by molecular dynamics, and relaxations with a learned potential, and not DFT (84 atoms): 100 s on one shared H100.", "relaxations with a learned potential, and not DFT, 2 runs (84 to 89 atoms): 2 s each on one shared H100.", "rev-vdW-DF2 relaxation of a slab in our DFT code, 8 runs (84 to 89 atoms): 75 to 790 s each on 16 vCPUs (AMD EPYC, Intel Xeon).", "rev-vdW-DF2 single point on a slab in our DFT code, with a search for lower electronic states, 4 runs (84 to 89 atoms): 27 to 433 s each on 16 vCPUs (AMD EPYC, Intel Xeon).", "a search for a fragment's poses with the learned potential PET-MAD (77 atoms): 608 s on 16 vCPUs (AMD EPYC).", "a search for a fragment's poses among spectators with the learned potential PET-MAD (89 atoms): 426 s on 16 vCPUs (AMD EPYC).", "r²SCAN+rVV10 single point on a slab in our DFT code, with a search for lower electronic states, 2 runs (84 to 89 atoms): 223 to 278 s each on 16 vCPUs (AMD EPYC, Intel Xeon).", "optB88-vdW single point on a slab in our DFT code, with a search for lower electronic states, 2 runs (84 to 89 atoms): 51 to 58 s each on 16 vCPUs (AMD EPYC).", "RPBE single point on a slab in our DFT code, with a search for lower electronic states, 2 runs (84 to 89 atoms): 50 s each on 16 vCPUs (AMD EPYC).", "rev-vdW-DF2 force constants of an adsorbate by finite differences in our DFT code (89 atoms): 480 s on 16 vCPUs (AMD EPYC)."]}